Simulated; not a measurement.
{"formula": "RhCuZnGa", "space_group": "Pmmm", "property": "relaxed structure and formation energy", "method": {"name": "r²SCAN", "program": "dft", "known_error": "On alloys and other crystals with few anions or none in our tests, it missed measured formation enthalpies by 0.05 eV per atom and volumes by 1.5% on average. Its competing phases and elements may have used any of our builds. Put on one zero, their energies agreed within 0.13 meV per atom in nine of ten, but about one magnetic run in fifty ended in another state."}, "notes": ["A learned potential took the relaxation's first steps, and DFT finished it. No distortion of lower symmetry was looked for, except any that an order of spins or orbitals brings, so the crystal may be unstable against one.", "The hull is built from a list of measured and predicted phases of these elements, in the same method. Most of those were relaxed by a learned potential and then loosely by DFT, which in a few left the potential's cell as it was.", "In our tests the cohesive energies of 22 transition metals missed by 0.4 eV per atom on average, and a compound carries its elements' errors in proportion.", "The states at the Fermi level are averaged over about 0.1 eV.", "The formation energy is relative to fcc Rh, fcc Cu, hcp Zn and α-Ga.", "Our list of phases has no other structure of this formula, so none was compared."], "structure": {"cell": {"a": 3.43, "b": 3.869, "c": 3.959}, "sites": [["Rh", "1a", 0, 0, 0], ["Cu", "1g", 0, 0.5, 0.5], ["Zn", "1d", 0.5, 0, 0.5], ["Ga", "1f", 0.5, 0.5, 0]], "relaxed_in": "r²SCAN", "before_relaxation": {"source": "a calculated one from the Alexandria database", "space_group": "Pmmm", "cell": {"a": 3.391, "b": 3.974, "c": 4.058}, "sites": [["Rh", "1a", 0, 0, 0], ["Cu", "1g", 0, 0.5, 0.5], ["Zn", "1d", 0.5, 0, 0.5], ["Ga", "1f", 0.5, 0.5, 0]]}}, "values": {"formation_energy_eV_per_atom": -0.367, "energy_above_hull_meV_per_atom": 62, "cohesive_energy_eV_per_atom": 3.78, "band_gap_eV": 0.0, "states_at_fermi_level_per_eV_per_atom": 0.51, "unenhanced_sommerfeld_coefficient_mJ_per_K2_per_mol_of_atoms": 1.19, "density_g_per_cm3": 9.53, "volume_Å3_per_atom": 13.13, "magnetic_order": "none", "dimensions_of_bonding": 3, "is_polar": false, "nearest_neighbours_Å": {"Cu–Zn": 2.59, "Rh–Ga": 2.59}, "neighbours": {"Rh": "4 Ga at 2.59 Å, 4 Zn at 2.62 Å and 4 Cu at 2.77 Å [cuboctahedron]", "Cu": "4 Zn at 2.59 Å, 4 Ga at 2.62 Å and 4 Rh at 2.77 Å [cuboctahedron]", "Zn": "4 Cu at 2.59 Å, 4 Rh at 2.62 Å and 4 Ga at 2.77 Å [cuboctahedron]", "Ga": "4 Rh at 2.59 Å, 4 Cu at 2.62 Å and 4 Zn at 2.77 Å [cuboctahedron]"}, "shortest_distances_of_other_pairs_Å": {"Rh–Rh": 3.43, "Cu–Cu": 3.43, "Zn–Zn": 3.43, "Ga–Ga": 3.43}, "lowest_mixture_of_other_formulas": [{"formula": "Rh4ZnGa3", "space_group": "R-3m", "share_of_atoms": 0.415, "formation_energy_eV_per_atom": -0.732, "structure_is_by_analogy": true}, {"formula": "Cu5Zn8", "space_group": "I-43m", "share_of_atoms": 0.284, "formation_energy_eV_per_atom": -0.126, "structure_is_from": "the Materials Project"}, {"formula": "Cu6ZnGa", "space_group": "P-6m2", "share_of_atoms": 0.188, "formation_energy_eV_per_atom": -0.092, "structure_is_from": "OQMD"}, {"formula": "Rh3Ga5", "space_group": "P-1", "share_of_atoms": 0.114, "formation_energy_eV_per_atom": -0.633, "structure_is_from": "the Materials Project"}], "energy_above_that_mixture_meV_per_atom": 62}, "notes_on_the_results": {"notes": ["No lower state came from starting with parallel or opposed spins."]}, "run_times": {"relaxation_and_ground_state": ["The learned potential PET-MAD, first guess at the structure, which DFT may not use (4 atoms): 11 s on 4 vCPUs (AMD EPYC).", "r²SCAN single point, 12 runs: from 6 s (4 atoms, 160 k-points, spin-polarised) to 15 s (8 atoms, 300 k-points, spin-polarised, light settings) on 4 vCPUs (AMD EPYC), summing to 2.0 min.", "r²SCAN relaxation (4 atoms, 672 k-points, 9 steps): 18 s on 4 vCPUs (AMD EPYC).", "r²SCAN relaxation (4 atoms, 4,004 k-points, 7 steps): 23 s on 16 vCPUs (AMD EPYC).", "r²SCAN single point with band energies (4 atoms, 784 k-points, bands at 615 k-points): 14 s on 4 vCPUs (AMD EPYC).", "Together these used 17 vCPU-minutes."]}}